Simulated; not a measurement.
{"formula": "Hg2CdS3", "space_group": "Cc", "property": "barrier to an ion's migration", "of": {"ion": "Cd", "charge": 2, "mechanism": "interstitial", "path": "the easiest"}, "method": {"name": "r²SCAN+rVV10 in a supercell, on paths from nudged elastic bands in the learned potential PET-MAD", "program": "The DFT code, with UPET 0.3.1 and ASE 3.30 for the paths", "known_error": "For insulators' own interstitials we have compared only four barriers with measurements, and plain r²SCAN was 0.2 to 0.4 eV too low for F in three fluorites, and 0.06 for Ag in AgBr."}, "notes": ["The barrier is the least energy, above the lowest form of one isolated interstitial, at which the hops that were found join into an endless path. The energy to make the interstitial, its binding to other defects, and zero-point motion are left out.", "The supercell has 60 atoms and repeats every 11.8 Å, with the crystal's lattice held. The interstitial is made by adding Cd²⁺, against a uniform background charge, so no polaron goes with it.", "The search follows a limited number of forms and hops, and can miss a lower path.", "Fixed settings of the search for hops, unless a run says otherwise: BFGS relaxes the defect's forms to 0.015 eV/Å or for 150 steps, whichever comes first. Each hop is first relaxed halfway along, in up to 5 of the roomiest ways past the atoms in between. Only hops that may bear on a barrier, and a few more, get a band, by one of those ways. Another way gets one only if its middle lies below that band's top, so a lower way can be missed. A band starts with 5 to 9 images between its ends, and has springs of 1 eV/Å² and the improved tangent. FIRE moves it to 0.3 eV/Å or for 25 steps, and then, with its top image climbing and looser limits for the others, to 0.04 eV/Å or for 80 steps. A band that passes a resting place is split there. A top image that hasn't settled is then moved on its own, by BFGS. A hop is given up if its ends relax to other places, if over 0.12 eV/Å is left on its top image, or if an atom jumps over 2.2 Å between images. In a larger cell BFGS relaxes each form and saddle to 0.01 eV/Å or for 110 steps, with a saddle kept from moving along its unstable mode, or along its band if none is found. It counts as lost there if its fastest atom's distance to one of its 4 nearest neighbours changes by over 0.3 Å. Any band still running 120 minutes into the search is stopped, and so is any relaxation at 180 minutes.", "Fixed settings of the denser bands in PET-MAD: up to 12 hops that still have no saddle, and may decide the easiest path or the barrier that was asked for, get such bands from two starts, and keep the lower. Those have 7 to 35 images between their ends, whatever number the run has set, and springs of 5 eV/Å². FIRE moves them whole for up to 250 steps, and only then do their top images climb, by BFGS. They are given up 220 minutes into the search, and in this potential the search's other two limits on time are 180 minutes longer than usual.", "Fixed settings of DFT's correction of a hop: it takes up to 10 quasi-Newton steps, which start from the potential's force constants and move no atom over 0.2 Å. They end once the next is predicted to change the energy by under 0.02 eV, or 0.06 after the last that is allowed, and that change is added. A saddle whose first forces reach 0.15 eV/Å (rms) is also tested by a step off it, if any step is left.", "The values leave out spin–orbit coupling."], "caution": "Some of these results are doubtful; see the notes after them.", "structure": {"cell": {"a": 7.2, "b": 12.468, "c": 7.207, "beta": 109.52}, "sites": [["Hg", "4a", 0.0004, 0.0831, -0.0008], ["Hg", "4a", 0, 0.2507, 0.5], ["Cd", "4a", 0.4993, 0.0834, 0.4988], ["S", "4a", 0.3727, 0.4163, 0.1234], ["S", "4a", 0.3766, 0.0818, 0.1264], ["S", "4a", 0.3762, 0.249, 0.624]], "relaxed_in": "r²SCAN+rVV10", "starting_structure": "a calculated one from the Alexandria database"}, "values": {"barrier_eV": 0.34, "path_crosses_the_crystal": "along [101]", "hops_calculated_in_DFT": [{"between": "form C and form D", "length_Å": 4.02, "saddle_above_the_lowest_form_eV": 0.29}, {"between": "form B and form D", "length_Å": 4.67, "saddle_above_the_lowest_form_eV": 0.34}, {"between": "form D and form D", "length_Å": 4.16, "direction": "along ⟨101⟩", "saddle_above_the_lowest_form_eV": 0.34}, {"between": "form A and form C", "length_Å": 2.65, "saddle_above_the_lowest_form_eV": 0.35}, {"between": "form B and form D", "length_Å": 2.67, "saddle_above_the_lowest_form_eV": 0.35}, {"between": "form C and form D", "length_Å": 4.39, "saddle_above_the_lowest_form_eV": 0.35}, {"between": "form A and form D", "length_Å": 2.6, "saddle_above_the_lowest_form_eV": 0.36}, {"between": "form B and form C", "length_Å": 2.19, "saddle_above_the_lowest_form_eV": 0.37}, {"between": "form A and form C", "length_Å": 4.85, "saddle_above_the_lowest_form_eV": 0.39}, {"between": "form B and form D", "length_Å": 4.69, "saddle_above_the_lowest_form_eV": 0.4}, {"between": "form C and form D", "length_Å": 4.2, "saddle_above_the_lowest_form_eV": 0.4}, {"between": "form A and form D", "length_Å": 2.76, "saddle_above_the_lowest_form_eV": 0.4}, {"between": "form A and form B", "length_Å": 4.03, "saddle_above_the_lowest_form_eV": 0.4}, {"between": "form B and form C", "length_Å": 4.66, "saddle_above_the_lowest_form_eV": 0.42}, {"between": "form A and form D", "length_Å": 4.65, "saddle_above_the_lowest_form_eV": 0.42}, {"between": "form C and form D", "length_Å": 4.07, "saddle_above_the_lowest_form_eV": 0.42}, {"between": "form B and form B", "length_Å": 4.11, "direction": "in the bc plane", "saddle_above_the_lowest_form_eV": 0.43}], "energy_above_the_lowest_form_eV": {"form A": 0.0, "form B": 0.03, "form D": 0.29}, "neighbours_of_the_moving_ion": {"at_the_limiting_saddle": "2 S at 2.39 to 2.42 Å, 1 more S at 2.85 Å and 2 Hg at 3.08 to 3.33 Å", "nearest_other_atom_there": "Cd at 3.21 Å", "nearest_S_there_had_they_not_moved": "2.13 to 2.23 Å"}, "by_the_learned_potential_alone": {"barrier_without_size_correction_eV": 0.35, "energies_along_the_limiting_hop_without_size_correction_eV": [0.25, 0.31, 0.34, 0.35, 0.3, 0.17, 0.02, 0.16, 0.24, 0.22, 0.21, 0.35, 0.35, 0.33, 0.25], "limiting_hop_bows_by_Å": 1.8}}, "ground_state": {"method": "r²SCAN+rVV10", "program": "dft", "energy_above_hull_meV_per_atom": 32, "magnetic_order": "none"}, "notes_on_the_results": {"notes": ["The potential's own figures, the hops' lengths and the neighbours at the saddle come from structures that the learned potential PET-MAD relaxed and DFT didn't. The potential was trained on r²SCAN, and has no notion of charge.", "As the potential relaxes it in this supercell, without DFT, the interstitial can rest in several forms. Form A is at (0.13, 0.24, 0.86), with 6 S at 2.70 to 2.82 Å, 3 Hg at 3.36 to 3.46 Å and 1 Cd at 3.09 Å (3 atoms of Hg have moved up to 1.2 Å). Form B, which is 0.02 eV higher, is at (0.60, 0.58, 0.36), with 6 S at 2.71 to 2.84 Å, 3 Hg at 3.36 to 3.42 Å and 1 Cd at 3.11 Å (3 atoms of Hg have moved up to 1.2 Å). Form C, which is 0.22 eV higher, is at (0.28, 0.58, 0.26), with 4 S at 2.53 to 2.61 Å, 4 Hg at 3.21 to 3.29 Å and 2 Cd at 3.17 Å. Form D, which is 0.24 eV higher, is at (0.25, 0.26, 0.26), with 4 S at 2.53 to 2.57 Å, 4 Hg at 3.20 to 3.27 Å and 2 Cd at 3.10 to 3.15 Å.", "The path passes a resting place that DFT didn't calculate, and that the potential, on a structure that it alone relaxed, puts within 0.21 eV of the lowest form. If DFT had it lower than that form, the barrier would be higher by the difference. For the lowest interstitial, the limiting saddle, the other forms and 10 of the other saddles, DFT's energy is that of a structure which the potential relaxed and DFT didn't, since DFT's forces on it were already small.", "The barrier isn't corrected for the strain between the defect and its periodic copies, which is often worth 0.1 eV. The potential's correction, from a cell of 300 atoms (19.1 Å), wasn't applied, since not every form and saddle could be followed into that cell.", "In the potential, and before any correction for the cell's size, the limiting hop has a resting place on the way, 0.33 eV below the saddle.", "On the potential's interstitial and saddle, r²SCAN+rVV10 found forces of 0.05 eV/Å (rms), for which the change from relaxing, under 0.02 eV, was only estimated.", "Of 40 candidate hops, the potential has a finished band for 21. The search dropped 4 of the 40 beforehand, for lying over about 5 eV halfway or for sliding to another resting place. With no correction for the cell's size, it has the limiting hop's top at 0.35 eV. The lowest hops that this calculation left to the potential are one from form A to form B, of 3.98 Å, with its top at 0.38 eV; one from form A to form C, of 4.69 Å, at 0.42 eV by a path that bows 2.2 Å; one from form B to form D, of 4.87 Å, at 0.45 eV by a path that bows 2.2 Å. Those with no finished band include one from form A to form D, of 4.72 Å, whose roughly relaxed middle lies at 0.41 eV.", "By the potential alone, on structures that it relaxed and with its size corrections, joining hops into one network in the ac plane takes 0.01 eV more than its own easiest path. The search sought no hop to a further resting place, which the potential alone puts 0.25 eV above the lowest form in the cell of 60 atoms. That is below the potential's own top for that network's highest hop, so a path by way of it might be lower.", "Joining hops into one network in all three directions takes 0.36 eV, by a calculation that rests partly on structures which only the potential relaxed.", "To the potential this lattice is squeezed, with a mean pressure of 1.1 GPa, which can shift its own values.", "In the supercell the potential has 0.39 eV for the saddle that limits its own easiest path, and on the same structures, with no atom moved, a second potential, PET-OMat, has 0.28 eV.", "The remaining notes are on the crystal's structure and ground state.", "In r²SCAN+rVV10, a gap as narrow as this crystal's is often half the real one, or less."]}, "run_times": {"this_property": ["The learned potential PET-MAD, relaxations and nudged elastic bands for an interstitial's hops, then single points of the smaller cell in PET-OMat (61 atoms, at least 21 paths, minima and saddles relaxed again with 301 atoms): 52 min on 16 vCPUs (AMD EPYC).", "The learned potential PET-MAD, finite-difference Hessian to precondition DFT's steps, 20 runs (61 atoms): 30 to 45 s each on 4 vCPUs, summing to 11 min.", "r²SCAN+rVV10 single point, 30 runs (61 atoms, 4 k-points, charged cell): 11 to 22 s each on 16 vCPUs (AMD EPYC), summing to 8.3 min.", "Together these used 17 vCPU-hours."]}}